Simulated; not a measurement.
{"formula": "Ca2Pd3Ga4Al", "space_group": "P-4m2", "property": "optical response and colour of a metal", "method": {"name": "r²SCAN", "program": "dft", "known_error": "In our tests on 21 metals, its reflectance near 633 nm missed the measured one by 4 percentage points in the median, but by 19 to 28 in copper, TiN and AuAl₂, and in an earlier test by 38 in VN."}, "notes": ["The spectrum is that of independent particles, without local fields or spin–orbit coupling. The free electrons' damping isn't calculated, but taken as 0.1 eV. The transitions between bands are smeared by 0.1 eV, and their lifetimes, which would smooth peaks and dips, are left out.", "A reflectance is a flat surface's at normal incidence, and the colour is that of its mirror reflection in daylight. They and ε are means over polarisations. The film is free-standing and has that mean ε, and the sunlight is AM1.5G. The sphere is far smaller than the wavelength, and a value for a range is a mean over photon energy.", "The lowest plasmon is taken as the first energy at which ε₁ rises through zero with an ε₂ under 2, or under 5 if that zero is sharp. The strongest peak of energy loss can lie far higher. Over 8 eV ε₁ often grazes zero, so the plasmon can be many eV wide, and another zero could have counted. Its energy hasn't been tested against measurement."], "values": {"unscreened_plasma_energy_of_free_electrons_eV": 5.27, "least_unscreened_plasma_energy_over_polarisations_eV": 3.34, "polarisation_of_plasmon_and_onset": "across c", "lowest_plasmon_eV": 13.24, "interband_onset_eV": null, "reflectance_percent": {"450 nm": 55, "550 nm": 67, "633 nm": 76, "650 nm": 77}, "permittivity_at_633_nm": {"ε1": -14, "ε2": 9.0}, "interband_ε2": {"0.5 eV": 101, "0.75 eV": 55, "1 eV": 37, "1.25 eV": 23, "1.5 eV": 18, "2 eV": 8.1, "3 eV": 5.1, "5 eV": 6.3}, "plasmonic_quality_−ε1/ε2_at_633_nm": 1.5, "colour_CIELAB": {"L*": 85, "a*": 5, "b*": 12, "C*": 13}, "sunlight_absorbed_by_an_opaque_piece_percent": 27, "daylight_through_a_10_nm_film_percent": 44, "width_of_hyperbolic_range_eV": 0.0, "absorption_of_a_small_sphere_in_water_um2_per_um3": {"400 to 700 nm": 32, "700 to 1350 nm": 3.2}, "mean_interband_ε2_from_800_to_2500_nm": 42}, "structure": {"cell": {"a": 4.138, "c": 11.033}, "sites": [["Ca", "2g", 0, 0.5, 0.2516], ["Pd", "1a", 0, 0, 0], ["Pd", "2g", 0, 0.5, 0.6325], ["Ga", "1c", 0.5, 0.5, 0.5], ["Ga", "1d", 0, 0, 0.5], ["Ga", "2g", 0, 0.5, 0.8594], ["Al", "1b", 0.5, 0.5, 0]], "relaxed_in": "r²SCAN", "starting_structure": "a calculated one from the Alexandria database"}, "ground_state": {"method": "r²SCAN", "program": "dft", "energy_above_hull_meV_per_atom": 71, "magnetic_order": "none"}, "notes_on_the_results": {"notes": ["The free electrons' plasma energy is 5.27 eV (6.0 across c and 3.3 along c). The plasmon is given for light polarised across c, where the crystal conducts best. With the transitions between bands, the lowest plasmon lies at 13.24 eV, where that polarisation's ε₁ rises through zero and ε₂, with the free electrons' part, is 0.78. By axis, the lowest plasmons are: none under 8 eV across c and 3.06 eV (a zero at 0.21 eV is too damped) along c.", "Up to 8 eV, the mean ε₂ of the transitions between bands has local peaks of 8.0 at 2.6 eV, 7.8 at 3.7 eV and 4.5 at 7.2 eV. For light polarised across c, the ε₂ of the transitions between bands is already over 1 at 0.3 eV, the lowest energy that is looked at, so no onset is given. A clear window, in which it stays under 1 just above the plasmon, is looked for only where the plasmon lies under 5 eV.", "Between 0.5 and 5 eV, a small sphere of it in water absorbs with its most prominent peak at 3.00 eV, where its cross-section for each volume is 56 μm² per μm³ and ε is −1.0 + 4.1i for the polarisation that absorbs most. By 5 eV that cross-section has risen further, to 78. The sphere's plasmon needs ε₁ near −3.5 and a small ε₂.", "From 3.07 eV to 3.71 eV, ε₁ is negative for one polarisation and positive for another. But to count as hyperbolic it has to be larger in size than ε₂ in both, and no such range is 0.05 eV wide. Within that stretch it comes nearest at 3.18 eV, where ε is −1.7 + 5.5i across c and 1.6 + 5.3i along c."]}, "run_times": {"this_property": ["r²SCAN single point with independent-particle optics (10 atoms, 324 k-points, 162-point k-mesh for the optics, 150 bands, k·p interpolation between the k-points): 2.0 min on 4 vCPUs (AMD EPYC)."]}}